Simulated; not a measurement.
{"property": "hyperfine couplings of a paramagnetic defect, as ESR and ENDOR would see them", "host": "α-Al₂O₃", "formula": "Al2O3", "defect": "C on a site of O", "symbol": "C_O", "charge": 1, "spin_S": "1/2", "method": "Every coupling is calculated by DFT, and not measured, in the plane-wave PAW program VASP 6.6.1 (a patched build), with the tensors as in Szász, Hornos, Marsman and Gali (Phys. Rev. B 88, 075202). Each is under its method's name: the screened hybrid HSE06; DD-PBE0, an unscreened hybrid with a share of 1/ε∞ = 0.322 of exact exchange (with ε∞ from r²SCAN in our DFT code); the meta-GGA r²SCAN; or the GGA PBEsol. With less exact exchange a trapped carrier tends to spread further. The cell has 190 sites, on r²SCAN's lattice from our DFT code, with the Γ point alone, a cutoff of 400 eV and the PAW files Al_GW, C and O. The starting structure and the spin came from an earlier search over sites, shapes and spins, in r²SCAN and HSE06 in our DFT code. HSE06 relaxed it at that spin, aiming at forces under 0.05 eV/Å. Each method was then made self-consistent at that one structure and spin, from HSE06's orbitals. The contact term includes VASP's perturbative term for the core's polarisation at C and O, which VASP finds with a GGA's potential in every method. It leaves out the frozen core's polarisation at Al. The calculation is scalar-relativistic, with no spin–orbit coupling, and so has no g shift and no orbital term. It has no vibrations either. Nuclear spins, moments and abundances are from EasySpin's table, after Stone (IAEA INDC(NDS)-0658 and 0650).", "lab_check": "For nuclei other than transition-metal guests' own, the method passed its check against 73 measured couplings of 45 centres: HSE06's median error in a coupling's size was 7%, with 65 within 30%. DD-PBE0's was 7%, r²SCAN's 10% and PBEsol's 19%. HSE06's median error in 16 measured quadrupole couplings' sizes was 8%, and 58 of 71 centres had the point group of their source's model. Signs weren't checked, and many of the measured values were read from abstracts or from others' tables. Another 8 measured centres have no finished calculation.", "known_error": "In tests in HSE06 on a few centres, the largest coupling of the atom with the most spin changed by up to 7% in a cell twice as large (5 centres, in SiC, AlN, Si₃N₄ and HfO₂), by up to 3% with a higher cutoff and finer grids (9 centres), and by under 1% when relaxed further (10). In the first two of those tests, weaker couplings changed by up to 11% and 6%. All of those were at the Γ point. For five more centres in smaller cells of InGaZnO₄, In₂O₃ and ZnO, three of them at a mean-value point, the higher cutoff and finer grids changed none by over 4%. In narrower gaps the spin reaches further, and the errors are larger: for Se⁺ in Si, in PBEsol, 512 sites on a mesh changed the nearest Si's coupling by about 20%, and a weaker one by over a factor of two. Each PAW file was tested on a few small radicals or free ions, against all-electron X2C in PySCF in the same functional, with the coupling's operator by our own code. Each isotope below has VASP's error in a for the worst test with s-like spin, and for the worst with pure p or d spin, whose a comes from polarisation alone, where there was such a test. Those errors are percentages of the all-electron HSE06 value, and a positive one lies on the side away from zero. With p or d spin, much of r²SCAN's and PBEsol's difference from HSE06 in a is this error in the core's treatment, so b and the atoms' spins compare the functionals more fairly. The field gradients weren't tested in that way. Quadrupole couplings of B, Zn, Ga, Ge and In may be somewhat off. Searching 61 defects again, with three times the random moves, found a lower state at 7 of their 183 stable charges (4%).", "definitions": "Couplings are for H = S·A·I, with the state's whole spin S, and include the sign of the isotope's magnetic moment. The isotropic part a is the contact term. The axial part b is half of the dipolar principal value of largest size, so an axial tensor has a + 2b along its axis and a − b across it. At g = 2, 28.0 MHz splits a line by 1 mT. Vzz is the electric field gradient's principal value of largest size, and η is |Vxx − Vyy|/|Vzz|. In the methods other than HSE06, b and Vzz are from the principal values whose axes lie nearest to HSE06's. An atom's spin is the net spin, in electrons, of all the space that is nearer to it than to any other atom, so a vacancy's is shared among its neighbours. The parts by angular momentum are those within its PAW sphere, which misses much of a diffuse orbital and can take in some of a neighbour's. Places are in Å from the defect's middle. They and the axes are in the Cartesian frame of the primitive cell below. A small v is a vacancy.", "notes": ["In the search this charge was never the lowest, at any Fermi level in the gap, so it would be seen only out of equilibrium, as after light or irradiation.", "The quadrupole coupling of Al may be somewhat too small, through its PAW file."], "structure_in_HSE06": {"in_words": "One C lies 0.55 Å from a 4-fold site of O, with 1 O at 1.56 Å and 3 Al at 1.94 to 2.06 Å. Of the host's other atoms, these have drawn apart: Al–O from 1.97 to 2.78 Å.", "atoms_as_element_x_y_z_spin": ["C 0.00 0.00 0.00 0.68", "O 0.50 -0.81 -1.24 0.03", "Al -0.91 -1.13 1.29 0.00", "Al 1.64 0.63 -0.95 0.02", "Al -0.87 1.80 -0.52 0.04", "Al 1.60 0.29 1.78 0.04", "O -1.64 0.54 -1.82 0.06", "O 2.31 -0.88 0.46 0.06"]}, "spin_on_all_atoms_by_element": {"HSE06": {"Al": 0.1, "C": 0.68, "O": 0.21}, "DD-PBE0": {"Al": 0.1, "C": 0.69, "O": 0.2}, "r²SCAN": {"Al": 0.1, "C": 0.68, "O": 0.23}, "PBEsol": {"Al": 0.11, "C": 0.63, "O": 0.26}}, "isotopes": {"¹³C": {"I": "1/2", "γ/2π_MHz/T": 10.708, "natural_abundance_percent": 1.07, "tests_on_radicals": {"with s-like spin": {"all_electron_a_in_HSE06_MHz": 288, "VASP's_error_percent": {"HSE06": 1, "r²SCAN": 9, "PBEsol": 5}}, "with pure p spin": {"all_electron_a_in_HSE06_MHz": 83.2, "VASP's_error_percent": {"HSE06": 5, "r²SCAN": 40, "PBEsol": 19}}, "VASP's_error_in_b_in_HSE06_percent": 3}}, "²⁷Al": {"I": "5/2", "γ/2π_MHz/T": 11.103, "Q_barn": 0.1466, "natural_abundance_percent": 100.0, "tests_on_radicals": {"with s-like spin": {"all_electron_a_in_HSE06_MHz": 640, "VASP's_error_percent": {"HSE06": -1, "r²SCAN": -5, "PBEsol": 0}}, "with pure p spin": {"all_electron_a_in_HSE06_MHz": -118, "VASP's_error_percent": {"HSE06": 4, "r²SCAN": 11, "PBEsol": -4}}, "VASP's_error_in_b_in_HSE06_percent": 0}}, "¹⁷O": {"I": "5/2", "γ/2π_MHz/T": -5.774, "Q_barn": -0.0256, "natural_abundance_percent": 0.038, "tests_on_radicals": {"with s-like spin": {"all_electron_a_in_HSE06_MHz": -275, "VASP's_error_percent": {"HSE06": 3, "r²SCAN": 15, "PBEsol": 6}}, "with pure p spin": {"all_electron_a_in_HSE06_MHz": -58.8, "VASP's_error_percent": {"HSE06": 5, "r²SCAN": 69, "PBEsol": 19}}, "VASP's_error_in_b_in_HSE06_percent": 2}}}, "about_the_shells": "No symmetry was imposed on the runs. The approximate point group has those of the crystal's operations that keep the nearby atoms within 0.07 Å (0.2 Å in a flexible network, if its bonds match), and the main spins and their couplings within 15%, in HSE06 or on a mesh if one was run. Spins and tensors are averaged over it, since the supercell and its k-point often have less symmetry than the defect. Where they split like nuclei by more than that, the group found is too low. A shell is the nuclei of one element that lie about as far from the defect's middle and whose principal values match within about 5% of the largest, by symmetry or by chance. Its values are their mean, and its place, neighbours and axis are those of one of them. Only the defect's own atoms, those with the most spin and the most strongly coupled are given, and none that lies nearly as close to the defect's image in the next cell. The values are for one frozen structure, whose spin can be gathered on fewer atoms than ESR finds. A real centre that hops or tunnels between like distortions shows their average, and one on another of the host's sites may differ.", "approximate_point_group": "C1", "shells": [{"nucleus": "¹³C", "count": 1, "role": "the defect's own and the one with the most spin in HSE06", "place_Å": "0.00 0.00 0.00", "neighbours": "1 O at 1.56 Å and 3 Al at 1.94 to 2.06 Å", "spin_on_each_atom": {"HSE06": 0.68, "DD-PBE0": 0.691, "r²SCAN": 0.675, "PBEsol": 0.634}, "spin_in_its_sphere_in_HSE06": {"s": 0.021, "p": 0.374}, "isotropic_a_MHz": {"HSE06": 57.9, "DD-PBE0": 61.2, "r²SCAN": 121, "PBEsol": 49.5}, "core's_part_of_a_in_HSE06_MHz": -78.5, "axial_b_MHz": {"HSE06": 69.9, "DD-PBE0": 70.5, "r²SCAN": 72.0, "PBEsol": 64.4}, "principal_values_in_HSE06_MHz": [198, -13.1, -10.8], "axis_of_b_in_HSE06": "0.90 -0.17 0.40"}, {"nucleus": "²⁷Al", "count": 1, "place_Å": "-0.87 1.80 -0.52", "from_the_nearest_atom_with_the_most_spin_Å": 2.06, "neighbours": "5 O at 1.85 to 2.00 Å and 1 C at 2.06 Å", "spin_on_each_atom": {"HSE06": 0.035, "DD-PBE0": 0.035, "r²SCAN": 0.033, "PBEsol": 0.035}, "spin_in_its_sphere_in_HSE06": {"s": 0.006, "p": 0.013, "d": 0.008}, "isotropic_a_MHz": {"HSE06": 47.5, "DD-PBE0": 48.2, "r²SCAN": 43.7, "PBEsol": 47.7}, "axial_b_MHz": {"HSE06": 7.52, "DD-PBE0": 7.63, "r²SCAN": 7.15, "PBEsol": 7.06}, "principal_values_in_HSE06_MHz": [62.5, 40.2, 39.7], "axis_of_b_in_HSE06": "-0.33 0.89 -0.32", "quadrupole_coupling_eQVzz/h_MHz": {"HSE06": -4.12, "DD-PBE0": -4.11, "r²SCAN": -4.06, "PBEsol": -4.24}, "η_in_HSE06": 0.73}, {"nucleus": "¹⁷O", "count": 1, "place_Å": "2.31 -0.88 0.46", "from_the_nearest_atom_with_the_most_spin_Å": 2.51, "neighbours": "4 Al at 1.84 to 2.17 Å", "spin_on_each_atom": {"HSE06": 0.059, "DD-PBE0": 0.058, "r²SCAN": 0.061, "PBEsol": 0.065}, "spin_in_its_sphere_in_HSE06": {"s": 0.004, "p": 0.045}, "isotropic_a_MHz": {"HSE06": -30.1, "DD-PBE0": -31.3, "r²SCAN": -33.7, "PBEsol": -25.6}, "core's_part_of_a_in_HSE06_MHz": 7.4, "axial_b_MHz": {"HSE06": -9.64, "DD-PBE0": -9.49, "r²SCAN": -10.0, "PBEsol": -10.2}, "principal_values_in_HSE06_MHz": [-49.4, -20.5, -20.4], "axis_of_b_in_HSE06": "0.84 -0.53 -0.10", "quadrupole_coupling_eQVzz/h_MHz": {"HSE06": 2.15, "DD-PBE0": 2.15, "r²SCAN": 2.04, "PBEsol": 2.03}, "η_in_HSE06": 0.21}, {"nucleus": "¹⁷O", "count": 1, "place_Å": "-1.64 0.54 -1.82", "from_the_nearest_atom_with_the_most_spin_Å": 2.51, "neighbours": "4 Al at 1.83 to 1.99 Å", "spin_on_each_atom": {"HSE06": 0.058, "DD-PBE0": 0.056, "r²SCAN": 0.061, "PBEsol": 0.069}, "spin_in_its_sphere_in_HSE06": {"s": 0.003, "p": 0.047}, "isotropic_a_MHz": {"HSE06": -22.1, "DD-PBE0": -23.2, "r²SCAN": -25.0, "PBEsol": -17.6}, "core's_part_of_a_in_HSE06_MHz": 7.91, "axial_b_MHz": {"HSE06": -10.0, "DD-PBE0": -9.73, "r²SCAN": -10.7, "PBEsol": -11.4}, "principal_values_in_HSE06_MHz": [-42.2, -12.1, -12.0], "axis_of_b_in_HSE06": "0.55 -0.05 0.83", "quadrupole_coupling_eQVzz/h_MHz": {"HSE06": 2.5, "DD-PBE0": 2.55, "r²SCAN": 2.39, "PBEsol": 2.18}, "η_in_HSE06": 0.26}, {"nucleus": "²⁷Al", "count": 1, "place_Å": "-0.91 -1.13 1.29", "from_the_nearest_atom_with_the_most_spin_Å": 1.94, "neighbours": "5 O at 1.87 to 2.02 Å and 1 C at 1.94 Å", "spin_on_each_atom": {"HSE06": 0.0, "DD-PBE0": -0.001, "r²SCAN": -0.003, "PBEsol": 0.001}, "spin_in_its_sphere_in_HSE06": {"s": -0.004, "p": -0.005, "d": 0.002}, "isotropic_a_MHz": {"HSE06": -35.6, "DD-PBE0": -37.1, "r²SCAN": -39.4, "PBEsol": -31.3}, "axial_b_MHz": {"HSE06": 0.48, "DD-PBE0": 0.5, "r²SCAN": 0.5, "PBEsol": 0.46}, "principal_values_in_HSE06_MHz": [-36.5, -35.6, -34.6], "quadrupole_coupling_eQVzz/h_MHz": {"HSE06": -12.6, "DD-PBE0": -12.7, "r²SCAN": -12.3, "PBEsol": -12.2}, "η_in_HSE06": 0.3}, {"nucleus": "²⁷Al", "count": 1, "place_Å": "1.60 0.29 1.78", "from_the_nearest_atom_with_the_most_spin_Å": 2.41, "neighbours": "5 O at 1.81 to 2.06 Å", "spin_on_each_atom": {"HSE06": 0.04, "DD-PBE0": 0.04, "r²SCAN": 0.038, "PBEsol": 0.04}, "spin_in_its_sphere_in_HSE06": {"s": 0.001, "p": 0.008, "d": 0.007}, "isotropic_a_MHz": {"HSE06": 10.1, "DD-PBE0": 9.1, "r²SCAN": 10.4, "PBEsol": 18.4}, "axial_b_MHz": {"HSE06": 5.17, "DD-PBE0": 5.19, "r²SCAN": 4.97, "PBEsol": 5.01}, "principal_values_in_HSE06_MHz": [20.4, 4.99, 4.88], "axis_of_b_in_HSE06": "0.75 -0.05 0.66", "quadrupole_coupling_eQVzz/h_MHz": {"HSE06": 5.86, "DD-PBE0": 5.95, "r²SCAN": 5.56, "PBEsol": 5.47}, "η_in_HSE06": 0.74}, {"nucleus": "²⁷Al", "count": 1, "place_Å": "-0.92 -0.96 -2.59", "from_the_nearest_atom_with_the_most_spin_Å": 2.92, "neighbours": "6 O at 1.83 to 1.97 Å", "spin_on_each_atom": {"HSE06": 0.005, "DD-PBE0": 0.005, "r²SCAN": 0.006, "PBEsol": 0.007}, "spin_in_its_sphere_in_HSE06": {"s": 0.002, "p": 0.003, "d": 0.001}, "isotropic_a_MHz": {"HSE06": 15.7, "DD-PBE0": 15.0, "r²SCAN": 16.4, "PBEsol": 18.9}, "axial_b_MHz": {"HSE06": 1.55, "DD-PBE0": 1.52, "r²SCAN": 1.57, "PBEsol": 1.66}, "principal_values_in_HSE06_MHz": [18.8, 14.5, 13.7], "axis_of_b_in_HSE06": "0.66 0.15 0.74", "quadrupole_coupling_eQVzz/h_MHz": {"HSE06": 4.99, "DD-PBE0": 5.03, "r²SCAN": 4.75, "PBEsol": 4.79}, "η_in_HSE06": 0.71}, {"nucleus": "¹⁷O", "count": 1, "place_Å": "0.50 -0.81 -1.24", "from_the_nearest_atom_with_the_most_spin_Å": 1.56, "neighbours": "1 C at 1.56 Å and 3 Al at 1.86 to 2.06 Å", "spin_on_each_atom": {"HSE06": 0.027, "DD-PBE0": 0.026, "r²SCAN": 0.032, "PBEsol": 0.029}, "spin_in_its_sphere_in_HSE06": {"p": 0.014}, "isotropic_a_MHz": {"HSE06": -2.73, "DD-PBE0": -2.84, "r²SCAN": -10.9, "PBEsol": -0.38}, "core's_part_of_a_in_HSE06_MHz": 2.77, "axial_b_MHz": {"HSE06": -6.52, "DD-PBE0": -6.53, "r²SCAN": -5.85, "PBEsol": -6.51}, "principal_values_in_HSE06_MHz": [-15.8, 5.42, 2.16], "axis_of_b_in_HSE06": "0.86 0.09 0.50", "quadrupole_coupling_eQVzz/h_MHz": {"HSE06": -8.49, "DD-PBE0": -8.55, "r²SCAN": -8.57, "PBEsol": -8.13}, "η_in_HSE06": 0.37}], "agreement_between_methods": {"about": "Each is against HSE06. The overlap is 1 − Σ|s − s′|/Σ(|s| + |s′|) over all atoms, and is 1 where their spins are the same. The counts and the mean are over the shells above that have a principal value of 5 MHz or more in HSE06, and the mean is of the changes' sizes, in the principal value whose axis lies nearest to that of HSE06's largest.", "DD-PBE0": {"overlap_of_the_atoms'_spins": 0.99, "shells_with_the_same_sign_of_a": "8 of 8", "same_strongest_shell": true, "mean_change_in_the_largest_principal_value_percent": 3}, "r²SCAN": {"overlap_of_the_atoms'_spins": 0.98, "shells_with_the_same_sign_of_a": "8 of 8", "same_strongest_shell": true, "mean_change_in_the_largest_principal_value_percent": 15}, "PBEsol": {"overlap_of_the_atoms'_spins": 0.95, "shells_with_the_same_sign_of_a": "8 of 8", "same_strongest_shell": true, "mean_change_in_the_largest_principal_value_percent": 13}}, "host_crystal": {"space_group": "R-3c", "primitive_cell_Å": ["-4.7596 0.0000 0.0000", "2.3798 -4.1219 0.0000", "-2.3798 1.3740 4.3321"], "supercell_matrix": [[-2, -3, -1], [0, 2, -1], [3, 0, -1]], "nearest_image_Å": 12.7}, "run_times": ["a rough start in PBEsol or PBEsol+U, an HSE06 relaxation, and the couplings in HSE06 and then in the three other methods, in VASP (190 atoms): 3,632 s on 16 vCPUs (AMD EPYC)."]}